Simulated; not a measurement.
{"formula": "MoSbOF9", "space_group": "P2_1/c", "property": "dielectric response", "method": {"name": "r²SCAN perturbation theory for the field, and r²SCAN+rVV10 finite displacements for the vibrations, at 0 K", "program": "dft", "known_error": "In our tests against measurements, in r²SCAN, electronic permittivities under 5, in transition metals' compounds, were typically 10% off (4 crystals), and static ones under 20 were 4% off (85, mostly measured at room temperature)."}, "notes": ["The indices and the reflectance, at normal incidence, hold well below the gap and above the vibrations, and the polarisability is by Clausius and Mossotti's relation. A single permittivity is a mean over directions, and the single index and the reflectance follow from the mean electronic permittivity. The principal indices are listed lowest first, and the birefringence is their spread.", "Tensors have x along a and y in the plane of a and b, and a Born tensor is that of the atom at its site's listed position, with a row for each direction of the field. An element's sites are numbered in the structure's order.", "The listed frequencies are harmonic, at Γ and transverse, with each degenerate set given once. Stability away from Γ wasn't calculated.", "The values leave out spin–orbit coupling.", "The remaining notes are on the crystal's structure and ground state.", "In a wide-gap oxide of Ti, V, Nb, Ta, Mo or W, the gap in r²SCAN+rVV10 is typically 0 to 15% below the measured edge of absorption, by our tests."], "caution": "Some of these results are doubtful; see the notes after them.", "values": {"static_permittivity": 4.56, "electronic_permittivity": 2.24, "ionic_permittivity": 2.32, "refractive_index": 1.5, "principal_refractive_indices": [1.487, 1.502, 1.504], "birefringence": 0.017, "reflectance_below_the_gap": 0.04, "electronic_polarisability_Å3_per_formula_unit": 11.9, "static_permittivity_tensor": [[4.46, 0, 0.29], [0, 5.67, 0], [0.29, 0, 3.55]], "electronic_permittivity_tensor": [[2.23, 0, 0.02], [0, 2.26, 0], [0.02, 0, 2.24]], "born_charges_e": [{"site": "Mo", "mean": 4.4, "tensor": [[4.17, 0.21, -0.17], [0.06, 4.71, -0.11], [-0.14, 0.01, 4.33]]}, {"site": "Sb", "mean": 4.25, "tensor": [[4.41, -0.48, 0.34], [-0.58, 4.4, -0.08], [0.25, -0.02, 3.94]]}, {"site": "O", "mean": -0.71, "tensor": [[-0.89, -0.29, -0.44], [-0.32, -0.57, -0.3], [-0.45, -0.27, -0.66]]}, {"site": "F1", "mean": -0.78, "tensor": [[-0.45, 0.35, 0.14], [0.36, -1.46, -0.24], [0.15, -0.29, -0.42]]}, {"site": "F2", "mean": -0.8, "tensor": [[-0.86, 0.18, 0.5], [0.24, -0.58, -0.31], [0.57, -0.27, -0.96]]}, {"site": "F3", "mean": -0.79, "tensor": [[-0.42, 0.03, 0.24], [-0.02, -0.57, -0.34], [0.17, -0.44, -1.37]]}, {"site": "F4", "mean": -1.22, "tensor": [[-1.38, 1.02, -0.13], [1.06, -1.77, 0.09], [-0.11, 0.08, -0.52]]}, {"site": "F5", "mean": -0.82, "tensor": [[-0.89, 0.23, -0.06], [0.23, -0.88, 0.06], [-0.04, 0.09, -0.69]]}, {"site": "F6", "mean": -0.83, "tensor": [[-0.68, -0.03, 0.08], [0.01, -0.65, 0], [0.12, 0, -1.16]]}, {"site": "F7", "mean": -1.12, "tensor": [[-1.49, 0.63, -0.48], [0.7, -1.1, 0.3], [-0.49, 0.29, -0.78]]}, {"site": "F8", "mean": -0.79, "tensor": [[-0.84, 0.22, -0.05], [0.19, -0.9, 0.06], [-0.09, 0.09, -0.64]]}, {"site": "F9", "mean": -0.79, "tensor": [[-0.69, 0.03, 0.04], [0.02, -0.63, 0.02], [0.06, 0.05, -1.05]]}], "infrared_active_frequencies_cm-1": [30, 44, 54, 55, 57, 58, 65, 76, 79, 86, 96, 106, 115, 126, 130, 131, 137, 144, 145, 153, 161, 175, 179, 189, 189, 204, 211, 214, 227, 229, 242, 244, 253, 255, 258, 258, 267, 277, 281, 287, 288, 298, 299, 303, 308, 314, 320, 328, 331, 507, 512, 559, 572, 603, 610, 655, 656, 690, 691, 693, 703, 707, 710, 730, 741, 761, 764, 1086, 1089], "permittivity_that_each_adds": [0.01, 0.01, 0.03, 0.0, 0.0, 0.0, 0.0, 0.03, 0.03, 0.0, 0.05, 0.0, 0.02, 0.09, 0.05, 0.02, 0.01, 0.01, 0.32, 0.02, 0.13, 0.03, 0.0, 0.05, 0.15, 0.1, 0.0, 0.06, 0.04, 0.12, 0.0, 0.04, 0.02, 0.06, 0.17, 0.08, 0.0, 0.01, 0.0, 0.02, 0.02, 0.0, 0.01, 0.0, 0.01, 0.0, 0.0, 0.0, 0.0, 0.02, 0.1, 0.02, 0.09, 0.0, 0.0, 0.0, 0.0, 0.05, 0.0, 0.02, 0.01, 0.04, 0.0, 0.05, 0.04, 0.0, 0.0, 0.01, 0.0], "other_optical_frequencies_cm-1": [8, 34, 36, 48, 52, 53, 62, 70, 70, 76, 78, 79, 84, 94, 107, 117, 119, 123, 131, 136, 148, 148, 154, 163, 173, 174, 191, 200, 203, 207, 217, 229, 237, 238, 240, 256, 259, 267, 273, 281, 283, 284, 289, 291, 298, 305, 307, 314, 317, 320, 326, 328, 508, 518, 556, 566, 605, 609, 656, 657, 692, 695, 699, 700, 704, 710, 739, 748, 757, 779, 1085, 1091], "highest_polar_longitudinal_frequency_cm-1": 1097}, "structure": {"cell": {"a": 7.143, "b": 10.259, "c": 11.451, "beta": 126.07}, "sites": [["Mo", "4e", 0.0021, 0.1828, 0.1536], ["Sb", "4e", 0.4014, 0.0181, 0.6844], ["O", "4e", 0.2589, 0.7467, 0.4417], ["F", "4e", 0.0498, 0.5199, 0.3125], ["F", "4e", 0.0346, 0.1377, 0.0123], ["F", "4e", 0.1308, 0.2531, 0.3311], ["F", "4e", 0.1662, 0.1502, 0.6461], ["F", "4e", 0.1869, 0.6109, 0.145], ["F", "4e", 0.2806, 0.0227, 0.489], ["F", "4e", 0.3763, 0.1128, 0.2815], ["F", "4e", 0.3963, 0.6541, 0.7766], ["F", "4e", 0.4835, 0.5154, 0.6207]], "relaxed_in": "r²SCAN+rVV10", "starting_structure": "a measured one from the Crystallography Open Database"}, "ground_state": {"method": "r²SCAN+rVV10", "program": "dft", "energy_above_hull_meV_per_atom": 0, "magnetic_order": "none"}, "notes_on_the_results": {"notes": ["Of the 2.32 that the ions add to the mean permittivity, 0.32 comes from the vibration at 145 cm⁻¹ (kinetic energy 63% F, 22% Mo and 11% O). The polar vibrations' mean frequency, weighted by what each adds and taken over inverse squares, is 185 cm⁻¹. That leaves out those under 79 cm⁻¹, which together add only 0.09.", "The lowest optical vibration's kinetic energy is 75% F, and the highest one's 85% O and 15% Mo.", "The lowest frequency is too near zero to tell whether the crystal would distort, since for such a vibration a real one under 20 cm⁻¹ can't be told from an imaginary one.", "The structure's symmetry forbids piezoelectricity.", "The remaining notes are on the crystal's structure and ground state.", "Its volume ends 9% smaller than in the measured structure from which it began. The calculation leaves out thermal and zero-point expansion."]}, "run_times": {"this_property": ["r²SCAN+rVV10 finite-difference Γ-point phonons with their ground state (48 atoms, 16 k-points): 11 min on 16 vCPUs (Intel Xeon 6975P-C).", "r²SCAN DFPT permittivity and Born charges with their ground state (48 atoms, 16 k-points, further k-points of its own for the field's response): 46 s on 16 vCPUs (AMD EPYC).", "Together these used 3.2 vCPU-hours."]}}